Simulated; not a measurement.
{"formula": "Ti5InGa4", "space_group": "P4/mmm", "property": "optical response and colour of a metal", "method": {"name": "r²SCAN", "program": "dft", "known_error": "In our tests on 21 metals, its reflectance near 633 nm missed the measured one by 4 percentage points in the median, but by 19 to 28 in copper, TiN and AuAl₂, and in an earlier test by 38 in VN."}, "notes": ["The spectrum is that of independent particles, without local fields or spin–orbit coupling. The free electrons' damping isn't calculated, but taken as 0.1 eV. The transitions between bands are smeared by 0.1 eV, and their lifetimes, which would smooth peaks and dips, are left out.", "A reflectance is a flat surface's at normal incidence, and the colour is that of its mirror reflection in daylight. They and ε are means over polarisations. The film is free-standing and has that mean ε, and the sunlight is AM1.5G. The sphere is far smaller than the wavelength, and a value for a range is a mean over photon energy.", "The lowest plasmon is taken as the first energy at which ε₁ rises through zero with an ε₂ under 2, or under 5 if that zero is sharp. The strongest peak of energy loss can lie far higher. Over 8 eV ε₁ often grazes zero, so the plasmon can be many eV wide, and another zero could have counted. Its energy hasn't been tested against measurement."], "values": {"unscreened_plasma_energy_of_free_electrons_eV": 4.35, "least_unscreened_plasma_energy_over_polarisations_eV": 2.42, "polarisation_of_plasmon_and_onset": "across c", "lowest_plasmon_eV": 15.07, "interband_onset_eV": null, "reflectance_percent": {"450 nm": 46, "550 nm": 48, "633 nm": 49, "650 nm": 50}, "permittivity_at_633_nm": {"ε1": 2.6, "ε2": 18}, "interband_ε2": {"0.5 eV": 41, "0.75 eV": 21, "1 eV": 23, "1.25 eV": 23, "1.5 eV": 20, "2 eV": 17, "3 eV": 13, "5 eV": 14}, "colour_CIELAB": {"L*": 75, "a*": 0, "b*": 2, "C*": 2}, "sunlight_absorbed_by_an_opaque_piece_percent": 47, "daylight_through_a_10_nm_film_percent": 26, "width_of_hyperbolic_range_eV": 0.0, "absorption_of_a_small_sphere_in_water_um2_per_um3": {"400 to 700 nm": 15, "700 to 1350 nm": 6.2}, "mean_interband_ε2_from_800_to_2500_nm": 23}, "structure": {"cell": {"a": 2.843, "c": 19.969}, "sites": [["Ti", "1a", 0, 0, 0], ["Ti", "2g", 0, 0, 0.1955], ["Ti", "2g", 0, 0, 0.3867], ["In", "1d", 0.5, 0.5, 0.5], ["Ga", "2h", 0.5, 0.5, 0.0974], ["Ga", "2h", 0.5, 0.5, 0.2917]], "relaxed_in": "r²SCAN", "starting_structure": "a calculated one from the Alexandria database"}, "ground_state": {"method": "r²SCAN", "program": "dft", "energy_above_hull_meV_per_atom": 18, "magnetic_order": "none"}, "notes_on_the_results": {"notes": ["The free electrons' plasma energy is 4.35 eV (5.0 across c and 2.4 along c). The plasmon is given for light polarised across c, where the crystal conducts best. That polarisation's ε₁ first rises through zero at 1.30 eV, but with an ε₂ of 20 that is too damped to count as a plasmon. The lowest zero that is sharp, or has little loss, is the plasmon at 15.07 eV.", "Up to 8 eV, the mean ε₂ of the transitions between bands has a local peak of 15 at 5.9 eV. For light polarised across c, the ε₂ of the transitions between bands is already over 1 at 0.3 eV, the lowest energy that is looked at, so no onset is given. A clear window, in which it stays under 1 just above the plasmon, is looked for only where the plasmon lies under 5 eV.", "Between 0.5 and 5 eV, a small sphere of it in water absorbs with its most prominent peak at 4.40 eV, where its cross-section for each volume is 35 μm² per μm³ and ε is 2.5 + 8.7i for the polarisation that absorbs most. The sphere's plasmon needs ε₁ near −3.5 and a small ε₂.", "From 5.20 eV to 5.93 eV, ε₁ is negative for one polarisation and positive for another, and that is the widest of several such stretches. But to count as hyperbolic it has to be larger in size than ε₂ in both, and no such range is 0.05 eV wide. Within that stretch it comes nearest at 5.72 eV, where ε is −4.1 + 15i across c and 2.1 + 12i along c."]}, "run_times": {"this_property": ["r²SCAN single point with independent-particle optics (10 atoms, 484 k-points, 242-point k-mesh for the optics, 139 bands, k·p interpolation between the k-points): 2.0 min on 4 vCPUs (AMD EPYC)."]}}